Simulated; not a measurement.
{"formula": "C13H14F3NO3", "space_group": "P2_1", "property": "electric field gradients and quadrupole couplings", "method": {"name": "r²SCAN+rVV10", "program": "dft", "known_error": "In our tests on 74 crystals, 83 quadrupole couplings of various elements lay typically 10% from the measured ones, and within 25% four times in five, though small ones can be far off."}, "notes": ["The gradients are for atoms at rest. Vzz is the tensor's principal value of largest size. A coupling is the size of eQVzz/h, for the isotope's tabulated quadrupole moment Q (Stone, IAEA, INDC(NDS)-0833, 2021). A site's number counts its element's sites in the structure's order.", "Our tests had no ²H, and no ¹⁴N in a molecule. Where water or a CH₃, NH₃ or NH₄ group turns, a measured coupling is an average, and can be far smaller.", "The remaining notes are on the crystal's structure and ground state.", "In a crystal of molecules, the gap in r²SCAN+rVV10 was typically 35 to 45% narrower than by G₀W₀ in our tests."], "caution": "Some of these results are doubtful; see the notes after them.", "values": {"sites": {"C1": {"Vzz_1e21_V_per_m2": -0.78, "asymmetry": 0.67}, "C2": {"Vzz_1e21_V_per_m2": 4.05, "asymmetry": 0.81}, "C3": {"Vzz_1e21_V_per_m2": 2.82, "asymmetry": 0.57}, "C4": {"Vzz_1e21_V_per_m2": 1.37, "asymmetry": 0.37}, "C5": {"Vzz_1e21_V_per_m2": 2.82, "asymmetry": 0.37}, "C6": {"Vzz_1e21_V_per_m2": 2.73, "asymmetry": 0.2}, "C7": {"Vzz_1e21_V_per_m2": 0.66, "asymmetry": 0.57}, "C8": {"Vzz_1e21_V_per_m2": 2.64, "asymmetry": 0.29}, "C9": {"Vzz_1e21_V_per_m2": 2.73, "asymmetry": 0.41}, "C10": {"Vzz_1e21_V_per_m2": 3.11, "asymmetry": 0.09}, "C11": {"Vzz_1e21_V_per_m2": 3.1, "asymmetry": 0.12}, "C12": {"Vzz_1e21_V_per_m2": -4.13, "asymmetry": 0.04}, "C13": {"Vzz_1e21_V_per_m2": 2.86, "asymmetry": 0.16}, "H1": {"Vzz_1e21_V_per_m2": 2.71, "asymmetry": 0.03, "isotope": "2H", "quadrupole_coupling_size_MHz": 0.187, "highest_NQR_line_MHz": 0.142}, "H2": {"Vzz_1e21_V_per_m2": 2.95, "asymmetry": 0.13, "isotope": "2H", "quadrupole_coupling_size_MHz": 0.204, "highest_NQR_line_MHz": 0.159}, "H3": {"Vzz_1e21_V_per_m2": 2.65, "asymmetry": 0.03, "isotope": "2H", "quadrupole_coupling_size_MHz": 0.183, "highest_NQR_line_MHz": 0.139}, "H4": {"Vzz_1e21_V_per_m2": 3.21, "asymmetry": 0.19, "isotope": "2H", "quadrupole_coupling_size_MHz": 0.222, "highest_NQR_line_MHz": 0.177}, "H5": {"Vzz_1e21_V_per_m2": 2.68, "asymmetry": 0.02, "isotope": "2H", "quadrupole_coupling_size_MHz": 0.185, "highest_NQR_line_MHz": 0.14}, "H6": {"Vzz_1e21_V_per_m2": 2.86, "asymmetry": 0.07, "isotope": "2H", "quadrupole_coupling_size_MHz": 0.197, "highest_NQR_line_MHz": 0.152}, "H7": {"Vzz_1e21_V_per_m2": 2.56, "asymmetry": 0.04, "isotope": "2H", "quadrupole_coupling_size_MHz": 0.177, "highest_NQR_line_MHz": 0.135}, "H8": {"Vzz_1e21_V_per_m2": 2.85, "asymmetry": 0.03, "isotope": "2H", "quadrupole_coupling_size_MHz": 0.197, "highest_NQR_line_MHz": 0.149}, "H9": {"Vzz_1e21_V_per_m2": 2.89, "asymmetry": 0.07, "isotope": "2H", "quadrupole_coupling_size_MHz": 0.199, "highest_NQR_line_MHz": 0.153}, "H10": {"Vzz_1e21_V_per_m2": 2.82, "asymmetry": 0.02, "isotope": "2H", "quadrupole_coupling_size_MHz": 0.195, "highest_NQR_line_MHz": 0.148}, "H11": {"Vzz_1e21_V_per_m2": 2.85, "asymmetry": 0.02, "isotope": "2H", "quadrupole_coupling_size_MHz": 0.197, "highest_NQR_line_MHz": 0.148}, "H12": {"Vzz_1e21_V_per_m2": 2.82, "asymmetry": 0.05, "isotope": "2H", "quadrupole_coupling_size_MHz": 0.195, "highest_NQR_line_MHz": 0.149}, "H13": {"Vzz_1e21_V_per_m2": 2.87, "asymmetry": 0.06, "isotope": "2H", "quadrupole_coupling_size_MHz": 0.198, "highest_NQR_line_MHz": 0.152}, "H14": {"Vzz_1e21_V_per_m2": 2.92, "asymmetry": 0.06, "isotope": "2H", "quadrupole_coupling_size_MHz": 0.201, "highest_NQR_line_MHz": 0.154}, "O1": {"Vzz_1e21_V_per_m2": -13.7, "asymmetry": 0.33, "isotope": "17O", "quadrupole_coupling_size_MHz": 8.49, "highest_NQR_line_MHz": 2.5}, "O2": {"Vzz_1e21_V_per_m2": 12.8, "asymmetry": 0.27, "isotope": "17O", "quadrupole_coupling_size_MHz": 7.93, "highest_NQR_line_MHz": 2.35}, "O3": {"Vzz_1e21_V_per_m2": -14.7, "asymmetry": 0.13, "isotope": "17O", "quadrupole_coupling_size_MHz": 9.1, "highest_NQR_line_MHz": 2.72}, "N": {"Vzz_1e21_V_per_m2": -7.56, "asymmetry": 0.32, "Vzz_axis": "at 88° to the line to its nearest atom, an H", "isotope": "14N", "quadrupole_coupling_size_MHz": 3.74, "highest_NQR_line_MHz": 3.1}, "F1": {"Vzz_1e21_V_per_m2": 26.9, "asymmetry": 0.04}, "F2": {"Vzz_1e21_V_per_m2": 27.3, "asymmetry": 0.04}, "F3": {"Vzz_1e21_V_per_m2": 27.4, "asymmetry": 0.03}}}, "structure": {"cell": {"a": 7.852, "b": 6.255, "c": 13.234, "beta": 102.84}, "sites": [["C", "2a", 0.0159, 0, 0.3495], ["C", "2a", 0.028, 0.838, 0.8992], ["C", "2a", 0.0804, 0.6915, 0.8208], ["C", "2a", 0.077, 0.1415, 0.2696], ["C", "2a", 0.157, 0.9657, 0.4455], ["C", "2a", 0.2016, 0.1292, 0.5184], ["C", "2a", 0.2279, 0.0422, 0.2315], ["C", "2a", 0.2476, 0.7725, 0.4633], ["C", "2a", 0.3156, 0.4337, 0.8582], ["C", "2a", 0.3317, 0.0995, 0.6075], ["C", "2a", 0.3776, 0.7416, 0.5524], ["C", "2a", 0.3883, 0.2327, 0.9207], ["C", "2a", 0.4192, 0.9048, 0.6251], ["H", "2a", 0.0263, 0.345, 0.6858], ["H", "2a", 0.0651, 0.6088, 0.0842], ["H", "2a", 0.0979, 0.5748, 0.6298], ["H", "2a", 0.1035, 0.4294, 0.9255], ["H", "2a", 0.1185, 0.2957, 0.3061], ["H", "2a", 0.133, 0.2808, 0.5051], ["H", "2a", 0.1795, 0.7736, 0.7887], ["H", "2a", 0.191, 0.889, 0.1934], ["H", "2a", 0.2155, 0.6446, 0.4067], ["H", "2a", 0.2754, 0.1451, 0.1772], ["H", "2a", 0.3381, 0.0118, 0.2959], ["H", "2a", 0.3651, 0.2288, 0.663], ["H", "2a", 0.4458, 0.5897, 0.5644], ["H", "2a", 0.4814, 0.3799, 0.3047], ["O", "2a", 0.0461, 0.7971, 0.9916], ["O", "2a", 0.0422, 0.5181, 0.1413], ["O", "2a", 0.3988, 0.5106, 0.7999], ["N", "2a", 0.1616, 0.5025, 0.8733], ["F", "2a", 0.3057, 0.1869, 0.9968], ["F", "2a", 0.3726, 0.0619, 0.8577], ["F", "2a", 0.4419, 0.7566, 0.0363]], "relaxed_in": "r²SCAN+rVV10", "starting_structure": "a measured one from the Crystallography Open Database"}, "ground_state": {"method": "r²SCAN+rVV10", "program": "dft", "energy_above_hull_meV_per_atom": 222, "magnetic_order": "none"}, "notes_on_the_results": {"notes": ["By Löwdin's projections, N's p orbital along the axis of Vzz holds 1.60 electrons, and the two across it 1.24 each on average. These counts move charge from anions to cations, so they compare only between sites with like neighbours, and to about 0.03 electron. In our tests such counts followed large changes of a gradient, but not always those of about 10%.", "Where the asymmetry is near 1, Vzz's sign and axis say little.", "The remaining notes are on the crystal's structure and ground state.", "Its volume ends 5% smaller than in the measured structure from which it began. The calculation leaves out thermal and zero-point expansion."]}, "run_times": {"this_property": ["r²SCAN+rVV10 single point with electric field gradients (68 atoms, 60 k-points): 25 s on 16 vCPUs (AMD EPYC).", "r²SCAN+rVV10 single point (68 atoms, 60 k-points): 69 s on 16 vCPUs (Intel Xeon).", "Together these used 25 vCPU-minutes."]}}